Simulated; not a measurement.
{"material": "amorphous SiO₂/largely crystalline HfO₂ with an oxide layer of 75% Sc and 25% Sm", "family": "dipole layers between amorphous silica and largely crystalline hafnia", "design": {"dopant": "Sm", "codopant": "Sc", "share": 75}, "added_cations_1e14_per_cm2": {"Sc": 5.44, "Sm": 1.81}, "method": "Learned potentials made this structure. NEP89 quenched the two films, and PET-MAD relaxed them, and then, with every mass set to 25 u, melted the middle of the stack at 5000 K, held it at 3200 K for 4.5 ps, cooled it to 1400 K in 9 ps and then to 100 K, and relaxed it. r²SCAN in our DFT code at 500 eV (PAW, Γ point, dipole correction) then relaxed it for up to 12 steps, towards 0.12 eV/Å. Atoms tagged 0 stayed where the potentials put them, and those tagged 2 moved as one body. The undoped stacks' and crystalline oxides' values were calculated beforehand in our DFT code, with the same PAW files. A threshold shift is the vacuum step of a blank, which is the same stack with a layer of HfO₂, less this stack's. The learned potential is poor for open 4f shells, so it melted Y in place of Sm, and only the DFT relaxation tells the two apart. There Sm is trivalent, with its 4f electrons held in the core, so their levels are left out of the gap.", "check_against_measurements": "This method missed its check: for six elements, differences between mean shifts were 0.32 V off, where 0.25 was allowed and predicting no change gives 0.44. That supports a large change's direction, and not its size. The other quantities are unchecked. Measured with Sc alone, in other stacks: −0.05 V for a whole film of its oxide, with fixed charge taken out (Adachi et al., ECS Transactions 11(4), 157, 2007). No measured shift was compared for Sm.", "limits": "There is no silicon channel, gate metal or fixed charge, and the layer was put at the interface by hand. The potentials have no explicit long-range electrostatics. PET-MAD's energies favour large dipoles more than r²SCAN's do, so it probably exaggerates differences between layers. The slab's free faces can set its gap. The melt's height is fixed by an assumed volume for each oxide, which the added thickness mostly repeats.", "note": "This is one small glass. Its step scatters from glass to glass by 0.6 to 1.2 V, depending on the layer, so only the mean of many is a prediction. A state's shares are as our DFT code divides it among the atoms, and another division would give other shares.", "caution": "Some of these results are doubtful; see the notes after them.", "zero_of_the_shifts": "The blank only adds HfO₂ to HfO₂, which should shift nothing, yet its vacuum step lies 0.26 ± 0.05 V from that of the stack with no layer, for an unknown cause. So the zero of these shifts is unsure by about that much, and those from the blank were mostly more negative than the measured ones. This layer's mean shift is negative from the blank and positive from the stack with no layer, so the calculation doesn't show which way it moves a threshold.", "threshold_shift_of_all_cells_V": {"mean": -0.193, "standard_error": 0.064, "cells": 128, "mean_from_the_stack_with_no_layer": 0.072}, "r2SCAN": {"vacuum_step_hafnia_less_silica_eV": -1.282, "slab_gap_eV": 4.233, "highest_filled_state_shares": {"Si": 0.01, "O": 0.92, "Hf": 0.0, "Sc": 0.05, "Sm": 0.02}, "lowest_empty_state_shares": {"Si": 0.0, "O": 0.4, "Hf": 0.59, "Sc": 0.01, "Sm": 0.0}, "threshold_shift_V": 0.43, "largest_force_left_eV_per_angstrom": 0.104, "dopants": {"Sc": {"effective_coordination_number": 4.9, "oxygen_bond_angstrom": 2.088, "share_of_its_oxygens_on_Si": 0.23, "share_of_its_oxygens_on_Hf": 0.77}, "Sm": {"effective_coordination_number": 5.26, "oxygen_bond_angstrom": 2.337, "share_of_its_oxygens_on_Si": 0.18, "share_of_its_oxygens_on_Hf": 0.82}}, "Si_O_Si_bridges": 43, "oxygens_on_one_Si": 10, "O_O_bonds": 0}, "structure_from_the_learned_potentials": {"cell_angstrom": [10.5, 10.5, 29.0], "elements": "Si O Si O O O O O O Si O O O O Si Si O Si O Si O O O O Si O Si Si O O Si O O Si Si Si O O O Si O Si O O O Si Si Si Si O O O O O O O O O O O Si Si O O Si O O Si O O O O O O O Hf Hf O O Hf O O O Hf O O Hf O Hf O O Hf O Hf O O Hf Hf O O Hf O O Hf O O O O Hf Hf Hf O O O O O Hf O Hf O O O O O O O O Hf Hf O O O Hf Hf Hf O O O O O O Hf Hf O Sc O O Sm O O O O O O Sc O Sc O O O Sc Sc Sm Sc", "tags": "00010100001101010001111001111001111101100101001000011001000111011110001111212111112121212121211111221211212122221112212222211211122122121222122211111111111111111111", "positions_angstrom": [[9.522, 5.212, 6.464], [1.116, 10.161, 7.675], [8.882, 2.516, 6.457], [1.585, 9.257, 11.53], [2.77, 6.05, 5.632], [9.144, 0.91, 15.752], [8.828, 3.955, 5.68], [6.67, 3.954, 9.03], [2.35, 8.626, 5.75], [1.227, 9.735, 6.085], [7.815, 5.916, 12.322], [2.868, 8.748, 17.626], [7.623, 1.512, 6.19], [4.504, 8.382, 10.042], [9.323, 7.994, 6.404], [3.357, 4.545, 9.223], [2.025, 3.406, 5.369], [4.542, 7.228, 8.915], [2.175, 1.933, 7.42], [2.541, 10.496, 11.402], [8.52, 1.079, 10.641], [0.138, 1.244, 9.176], [2.26, 0.978, 12.716], [5.944, 7.46, 8.096], [6.15, 8.318, 6.716], [4.084, 10.018, 11.965], [8.961, 5.72, 11.187], [10.029, 7.853, 9.502], [2.613, 0.648, 9.881], [8.635, 5.38, 7.832], [1.447, 2.0, 5.963], [6.456, 10.083, 10.921], [6.105, 2.18, 10.881], [6.94, 7.057, 13.093], [8.364, 2.168, 16.401], [6.174, 1.884, 14.13], [1.71, 0.561, 5.242], [4.172, 3.181, 9.513], [5.944, 7.93, 12.176], [3.375, 7.465, 6.2], [9.518, 6.581, 5.622], [7.084, 1.004, 11.381], [7.717, 8.217, 6.296], [4.374, 5.774, 9.553], [3.365, 7.484, 7.825], [2.111, 4.739, 6.345], [1.372, 5.969, 11.02], [8.258, 4.146, 8.807], [6.875, 0.624, 7.356], [3.033, 4.495, 7.641], [9.944, 7.774, 7.91], [5.432, 3.256, 13.77], [7.543, 1.487, 17.676], [5.924, 9.937, 6.809], [8.842, 2.826, 8.055], [9.797, 9.393, 9.906], [4.935, 7.755, 5.745], [0.576, 4.932, 6.844], [10.242, 9.147, 5.716], [0.907, 7.104, 9.919], [9.272, 0.33, 9.388], [5.71, 2.712, 9.415], [5.98, 1.523, 8.349], [10.454, 5.59, 11.789], [5.258, 9.072, 11.278], [8.808, 4.376, 10.299], [8.832, 7.04, 10.257], [1.67, 0.915, 8.572], [10.326, 1.927, 6.085], [8.086, 10.448, 8.202], [2.05, 4.734, 10.168], [2.268, 6.558, 12.19], [4.97, 5.579, 16.347], [8.642, 3.472, 19.612], [1.447, 4.605, 23.754], [2.955, 7.786, 19.606], [8.452, 6.05, 22.224], [8.396, 0.925, 20.112], [6.606, 9.661, 18.476], [10.134, 7.353, 19.625], [1.474, 0.994, 20.146], [1.472, 6.205, 20.081], [6.695, 2.214, 21.748], [10.162, 2.123, 19.658], [1.44, 2.161, 23.691], [0.147, 6.966, 14.668], [3.196, 3.457, 23.33], [3.564, 3.891, 18.7], [6.697, 3.464, 23.334], [10.214, 0.812, 18.199], [4.95, 9.856, 23.75], [3.114, 2.098, 19.533], [10.194, 7.457, 21.733], [4.997, 5.265, 18.382], [6.443, 3.904, 18.439], [3.19, 6.373, 18.165], [9.616, 8.559, 15.181], [6.67, 7.317, 16.013], [6.7, 10.184, 21.937], [8.453, 9.862, 23.748], [8.578, 10.082, 17.885], [3.2, 4.928, 21.938], [7.156, 2.574, 15.332], [6.665, 7.961, 19.658], [10.196, 10.183, 21.926], [5.04, 1.477, 19.988], [3.195, 2.207, 21.742], [10.197, 5.915, 18.147], [4.95, 0.798, 22.228], [10.2, 8.711, 23.316], [1.448, 0.795, 22.215], [10.188, 2.211, 21.736], [7.161, 1.208, 12.997], [10.397, 9.061, 17.001], [8.376, 6.288, 20.088], [8.448, 2.169, 23.7], [4.95, 6.046, 22.227], [7.953, 8.78, 16.446], [3.201, 8.709, 23.32], [6.71, 7.462, 21.741], [3.203, 7.455, 21.738], [3.202, 10.18, 21.93], [4.944, 4.608, 23.758], [8.689, 8.724, 19.398], [1.611, 5.201, 16.323], [1.449, 7.414, 23.686], [6.677, 6.72, 18.066], [1.62, 5.017, 18.276], [6.928, 2.243, 19.567], [8.459, 7.418, 23.698], [6.699, 4.935, 21.944], [4.679, 8.797, 19.638], [8.448, 0.802, 22.222], [1.449, 6.042, 22.22], [3.327, 0.063, 14.246], [4.943, 2.164, 23.704], [10.483, 9.632, 13.836], [4.955, 7.415, 23.696], [8.449, 4.612, 23.755], [10.198, 4.929, 21.934], [5.047, 6.295, 20.11], [6.705, 8.712, 23.326], [10.195, 3.458, 23.326], [1.451, 9.856, 23.741], [6.192, 4.54, 15.076], [9.176, 3.479, 16.9], [5.029, 8.436, 16.257], [0.31, 1.357, 14.28], [1.182, 3.261, 19.046], [1.183, 8.756, 19.556], [2.826, 8.626, 14.352], [7.868, 5.553, 16.007], [10.379, 3.443, 14.353], [3.228, 0.787, 18.072], [4.663, 9.806, 17.84], [5.163, 0.75, 14.7], [8.299, 4.995, 18.236], [2.019, 0.718, 15.474], [5.968, 6.329, 14.169], [7.828, 7.938, 14.126], [1.34, 8.065, 13.103], [1.398, 10.153, 17.961], [3.185, 7.159, 16.033], [10.224, 4.943, 15.458]]}, "structure_after_r2SCAN": {"cell_angstrom": [10.5, 10.5, 29.0], "elements": "Si O Si O O O O O O Si O O O O Si Si O Si O Si O O O O Si O Si Si O O Si O O Si Si Si O O O Si O Si O O O Si Si Si Si O O O O O O O O O O O Si Si O O Si O O Si O O O O O O O Hf Hf O O Hf O O O Hf O O Hf O Hf O O Hf O Hf O O Hf Hf O O Hf O O Hf O O O O Hf Hf Hf O O O O O Hf O Hf O O O O O O O O Hf Hf O O O Hf Hf Hf O O O O O O Hf Hf O Sc O O Sm O O O O O O Sc O Sc O O O Sc Sc Sm Sc", "tags": "00010100001101010001111001111001111101100101001000011001000111011110001111212111112121212121211111221211212122221112212222211211122122121222122211111111111111111111", "positions_angstrom": [[9.522, 5.212, 6.464], [1.116, 10.161, 7.675], [8.882, 2.516, 6.457], [1.732, 9.224, 11.439], [2.77, 6.05, 5.632], [9.249, 0.784, 15.632], [8.828, 3.955, 5.68], [6.67, 3.954, 9.03], [2.35, 8.626, 5.75], [1.227, 9.735, 6.085], [7.822, 5.841, 12.277], [3.008, 8.573, 17.541], [7.623, 1.512, 6.19], [4.526, 8.384, 10.032], [9.323, 7.994, 6.404], [3.366, 4.534, 9.217], [2.025, 3.406, 5.369], [4.542, 7.228, 8.915], [2.175, 1.933, 7.42], [2.651, 10.489, 11.341], [8.556, 1.097, 10.617], [0.151, 1.238, 9.183], [2.353, 0.973, 12.636], [5.944, 7.46, 8.096], [6.15, 8.318, 6.716], [4.201, 10.044, 11.919], [8.996, 5.686, 11.169], [10.042, 7.846, 9.502], [2.67, 0.661, 9.832], [8.635, 5.38, 7.832], [1.447, 2.0, 5.963], [6.54, 10.043, 10.831], [6.124, 2.145, 10.874], [6.995, 7.019, 13.044], [8.48, 2.02, 16.324], [6.262, 1.775, 14.11], [1.71, 0.561, 5.242], [4.186, 3.179, 9.517], [6.015, 7.916, 12.134], [3.375, 7.465, 6.2], [9.518, 6.581, 5.622], [7.119, 0.969, 11.34], [7.717, 8.217, 6.296], [4.368, 5.775, 9.55], [3.365, 7.484, 7.825], [2.111, 4.739, 6.345], [1.395, 5.939, 10.988], [8.258, 4.146, 8.807], [6.875, 0.624, 7.356], [3.033, 4.495, 7.641], [9.944, 7.774, 7.91], [5.52, 3.134, 13.717], [7.673, 1.311, 17.587], [5.924, 9.937, 6.809], [8.842, 2.826, 8.055], [9.804, 9.384, 9.912], [4.935, 7.755, 5.745], [0.576, 4.932, 6.844], [10.242, 9.147, 5.716], [0.92, 7.09, 9.905], [9.285, 0.318, 9.376], [5.721, 2.707, 9.421], [5.98, 1.523, 8.349], [10.486, 5.574, 11.772], [5.338, 9.059, 11.236], [8.848, 4.345, 10.282], [8.858, 7.018, 10.258], [1.67, 0.915, 8.572], [10.326, 1.927, 6.085], [8.086, 10.448, 8.202], [2.036, 4.696, 10.131], [2.333, 6.508, 12.13], [5.155, 5.373, 16.263], [8.788, 3.27, 19.548], [1.611, 4.399, 23.654], [3.104, 7.584, 19.498], [8.616, 5.844, 22.124], [8.565, 0.716, 20.002], [6.756, 9.504, 18.45], [10.295, 7.152, 19.527], [1.628, 0.797, 20.04], [1.627, 5.999, 19.976], [6.859, 2.008, 21.648], [10.325, 1.942, 19.563], [1.604, 1.956, 23.591], [0.312, 6.934, 14.625], [3.36, 3.251, 23.23], [3.712, 3.703, 18.61], [6.861, 3.258, 23.234], [10.364, 0.659, 18.085], [5.114, 9.65, 23.65], [3.266, 1.908, 19.432], [10.358, 7.251, 21.633], [5.147, 5.073, 18.282], [6.583, 3.712, 18.403], [3.348, 6.18, 18.056], [9.736, 8.504, 15.093], [6.832, 7.188, 15.965], [6.864, 9.978, 21.837], [8.617, 9.656, 23.648], [8.723, 9.92, 17.85], [3.364, 4.722, 21.838], [7.262, 2.463, 15.28], [6.815, 7.765, 19.574], [10.36, 9.977, 21.826], [5.186, 1.267, 19.897], [3.359, 2.001, 21.642], [10.345, 5.726, 18.04], [5.114, 0.593, 22.128], [10.364, 8.505, 23.216], [1.612, 0.59, 22.115], [10.353, 2.005, 21.636], [7.218, 1.097, 12.956], [10.543, 8.929, 16.912], [8.544, 6.075, 19.997], [8.612, 1.963, 23.6], [5.114, 5.841, 22.127], [8.095, 8.646, 16.396], [3.365, 8.504, 23.22], [6.874, 7.256, 21.642], [3.368, 7.25, 21.638], [3.366, 9.974, 21.83], [5.108, 4.402, 23.658], [8.843, 8.511, 19.308], [1.736, 5.026, 16.229], [1.613, 7.208, 23.586], [6.844, 6.526, 17.984], [1.786, 4.818, 18.169], [7.07, 2.032, 19.475], [8.624, 7.212, 23.598], [6.863, 4.729, 21.844], [4.83, 8.578, 19.537], [8.612, 0.597, 22.122], [1.613, 5.836, 22.12], [3.422, 0.046, 14.173], [5.107, 1.959, 23.604], [10.581, 9.547, 13.704], [5.119, 7.209, 23.596], [8.613, 4.406, 23.655], [10.363, 4.723, 21.834], [5.211, 6.087, 20.016], [6.869, 8.506, 23.226], [10.359, 3.252, 23.226], [1.615, 9.65, 23.641], [6.365, 4.451, 14.941], [9.287, 3.322, 16.84], [5.193, 8.273, 16.218], [0.385, 1.366, 14.098], [1.34, 3.059, 18.927], [1.329, 8.552, 19.461], [2.955, 8.621, 14.245], [8.037, 5.425, 15.856], [10.368, 3.485, 14.232], [3.377, 0.612, 17.966], [4.82, 9.626, 17.764], [5.263, 0.651, 14.709], [8.443, 4.794, 18.21], [2.099, 0.681, 15.379], [6.022, 6.293, 14.119], [7.95, 7.856, 14.045], [1.446, 8.056, 13.027], [1.546, 9.98, 17.884], [3.292, 6.958, 15.853], [10.285, 4.907, 15.425]]}, "notes_on_the_results": {"known_limit": "Where our DFT code holds a lanthanide's 4f shell in the core, it uses pslibrary's PAW files with an added f projector. That projector was set by agreement with VASP, so a repeat in VASP isn't wholly independent. "}, "run_times": ["melt and quench of 2 cells with the learned potential PET-MAD, 64 runs (164 atoms): 2,531 to 5,647 s each on 4 vCPUs (AMD EPYC, Intel Xeon).", "r²SCAN relaxation in our DFT code, 128 runs (164 atoms): 131 to 772 s each on 16 vCPUs (AMD EPYC, Intel Xeon).", "HSE06 single point in our DFT code, 4 runs (164 atoms): 539 to 1,003 s each on 16 vCPUs (AMD EPYC, Intel Xeon)."]}